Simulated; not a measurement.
{"series": "A molecule parts over two of the surface's atoms (the etchant: HX; the proton's relay: none; the surface: bare cubic TaN(100), distorted; the earlier steps: 1 × HX on one N; the atoms to which its halves are drawn: Ta and NH)", "what_changes": "the halogen X", "about": "These values are gathered from the members' own records, and the series may have further members that aren't given here. A pair of members is compared in the methods that have both. The methods disagree on it if two put it in opposite orders, each by more than any stated margin, and it's otherwise too close to tell if one is within that margin. Signs are counted likewise. A percentage is null where the mean size is within the margin. Agreement between methods doesn't show that they're right.", "quantities": [{"quantity": "the barrier from the lowest earlier minimum on the surface to the saddle, in eV"}, {"quantity": "the largest rise on the whole way from the reactants to the products, any desorption included, in eV"}, {"quantity": "the saddle's energy from the gas, in eV", "methods_and_checks": ["Plane-wave PAW DFT on slabs in the DFT code, with no zero-point terms. A learned potential proposed the structures, r²SCAN+rVV10 converged them, and any other method is a single point on those. This sort of step hasn't been checked against measurements. Where 17 saddles from the same search were set against experiments, mostly for small molecules on silicon and metals, r²SCAN+rVV10's energy from the gas was off by 0.38 eV on average (70% of their mean size), and too low in 16. In a related check of 14 measured bonds of H, O, Cl and I atoms to metals, r²SCAN+rVV10 overbound by a mean 12% (28% in the four with a halogen), where RPBE erred by 5%. RPBE has no dispersion term, so can put a state that dispersion binds, as it does a large adsorbed molecule, far too high. The methods' agreement is therefore also counted without it."], "agreement": {"margin": 0.03, "all methods but RPBE": {"on_each_pair's_order": {"agree": 3, "disagree": 0}}, "all methods": {"on_each_pair's_order": {"agree": 2, "disagree": 1}}, "rev-vdW-DF2 against r²SCAN+rVV10": {"on_each_pair's_order": {"agree": 3, "disagree": 0}, "mean_difference": 0.12, "mean_absolute_difference_as_percent_of_the_mean_size": 78.3}, "RPBE against r²SCAN+rVV10": {"on_each_pair's_order": {"agree": 2, "disagree": 1}, "mean_difference": 0.473, "mean_absolute_difference_as_percent_of_the_mean_size": 308.7}}}, {"quantity": "the adsorption energy, in eV", "methods_and_checks": ["Plane-wave PAW DFT on slabs in the DFT code, with no zero-point terms. A learned potential proposed the structures, r²SCAN+rVV10 converged them, and any other method is a single point on those. This sort of step hasn't been checked against measurements. Where 17 saddles from the same search were set against experiments, mostly for small molecules on silicon and metals, r²SCAN+rVV10's energy from the gas was off by 0.38 eV on average (70% of their mean size), and too low in 16. In a related check of 14 measured bonds of H, O, Cl and I atoms to metals, r²SCAN+rVV10 overbound by a mean 12% (28% in the four with a halogen), where RPBE erred by 5%. RPBE has no dispersion term, so can put a state that dispersion binds, as it does a large adsorbed molecule, far too high. The methods' agreement is therefore also counted without it."]}, {"quantity": "the reaction energy, in eV", "methods_and_checks": ["Plane-wave PAW DFT on slabs in the DFT code, with no zero-point terms. A learned potential proposed the structures, r²SCAN+rVV10 converged them, and any other method is a single point on those. This sort of step hasn't been checked against measurements. Where 17 saddles from the same search were set against experiments, mostly for small molecules on silicon and metals, r²SCAN+rVV10's energy from the gas was off by 0.38 eV on average (70% of their mean size), and too low in 16. In a related check of 14 measured bonds of H, O, Cl and I atoms to metals, r²SCAN+rVV10 overbound by a mean 12% (28% in the four with a halogen), where RPBE erred by 5%. RPBE has no dispersion term, so can put a state that dispersion binds, as it does a large adsorbed molecule, far too high. The methods' agreement is therefore also counted without it."], "agreement": {"margin": 0.03, "all methods but RPBE": {"on_each_pair's_order": {"agree": 3, "disagree": 0}}, "all methods": {"on_each_pair's_order": {"agree": 0, "disagree": 2, "too_close_to_tell": 1}}, "rev-vdW-DF2 against r²SCAN+rVV10": {"on_each_pair's_order": {"agree": 3, "disagree": 0}, "mean_difference": 0.293, "mean_absolute_difference_as_percent_of_the_mean_size": 12.0}, "RPBE against r²SCAN+rVV10": {"on_each_pair's_order": {"agree": 0, "disagree": 2, "too_close_to_tell": 1}, "mean_difference": 0.677, "mean_absolute_difference_as_percent_of_the_mean_size": 27.6}}}]}